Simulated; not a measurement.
{"formula": "Zr2AgAl", "space_group": "I4/mmm", "property": "optical response and colour of a metal", "method": {"name": "r²SCAN", "program": "dft", "known_error": "In our tests on 21 metals, its reflectance near 633 nm missed the measured one by 4 percentage points in the median, but by 19 to 28 in copper, TiN and AuAl₂, and in an earlier test by 38 in VN."}, "notes": ["The spectrum is that of independent particles, without local fields or spin–orbit coupling. The free electrons' damping isn't calculated, but taken as 0.1 eV. The transitions between bands are smeared by 0.1 eV, and their lifetimes, which would smooth peaks and dips, are left out.", "A reflectance is a flat surface's at normal incidence, and the colour is that of its mirror reflection in daylight. They and ε are means over polarisations. The film is free-standing and has that mean ε, and the sunlight is AM1.5G. The sphere is far smaller than the wavelength, and a value for a range is a mean over photon energy.", "r²SCAN puts the filled d bands of Ag too high, so any transitions from them begin too low, in a true metal by some tenths of an eV.", "The lowest plasmon is taken as the first energy at which ε₁ rises through zero with an ε₂ under 2, or under 5 if that zero is sharp. The strongest peak of energy loss can lie far higher. Over 8 eV ε₁ often grazes zero, so the plasmon can be many eV wide, and another zero could have counted. Its energy hasn't been tested against measurement."], "structure": {"cell": {"a": 4.379, "c": 8.167}, "sites": [["Zr", "4d", 0, 0.5, 0.25], ["Ag", "2a", 0, 0, 0], ["Al", "2b", 0, 0, 0.5]], "relaxed_in": "r²SCAN", "starting_structure": "a calculated one from the Alexandria database"}, "values": {"unscreened_plasma_energy_of_free_electrons_eV": 4.67, "least_unscreened_plasma_energy_over_polarisations_eV": 3.87, "polarisation_of_plasmon_and_onset": "across c", "lowest_plasmon_eV": 14.62, "interband_onset_eV": null, "reflectance_percent": {"450 nm": 46, "550 nm": 46, "633 nm": 46, "650 nm": 46}, "permittivity_at_633_nm": {"ε1": 0.61, "ε2": 13}, "interband_ε2": {"0.5 eV": 68, "0.75 eV": 40, "1 eV": 27, "1.25 eV": 22, "1.5 eV": 15, "2 eV": 13, "3 eV": 13, "5 eV": 8.0}, "colour_CIELAB": {"L*": 73, "a*": -1, "b*": 0, "C*": 1}, "sunlight_absorbed_by_an_opaque_piece_percent": 42, "daylight_through_a_10_nm_film_percent": 31, "width_of_hyperbolic_range_eV": 0.0, "absorption_of_a_small_sphere_in_water_um2_per_um3": {"400 to 700 nm": 17, "700 to 1350 nm": 7.1}, "mean_interband_ε2_from_800_to_2500_nm": 31}, "ground_state": {"method": "r²SCAN", "program": "dft", "energy_above_hull_meV_per_atom": 102, "magnetic_order": "none"}, "notes_on_the_results": {"notes": ["The free electrons' plasma energy is 4.67 eV (5.0 across c and 3.9 along c). The plasmon is given for light polarised across c, where the crystal conducts best. That polarisation's ε₁ first rises through zero at 1.92 eV, but with an ε₂ of 12 that is too damped to count as a plasmon. The lowest zero that is sharp, or has little loss, is the plasmon at 14.62 eV.", "For light polarised across c, the ε₂ of the transitions between bands is already over 1 at 0.3 eV, the lowest energy that is looked at, so no onset is given. A clear window, in which it stays under 1 just above the plasmon, is looked for only where the plasmon lies under 5 eV.", "At 633 nm, depending on the polarisation, it reflects 44% across c and 48% along c, a contrast of 3 points by the unrounded values.", "The absorption of a small sphere of it in water has no strong, clear peak between 0.5 and 5 eV, but rises to 55 μm² per μm³ by 5 eV. The sphere's plasmon needs ε₁ near −3.5 and a small ε₂.", "From 5.30 eV to 7.12 eV, ε₁ is negative for one polarisation and positive for another, and that is the widest of several such stretches. But to count as hyperbolic it has to be larger in size than ε₂ in both, and no such range is 0.05 eV wide. Within that stretch it comes nearest at 6.32 eV, where ε is −2.6 + 8.7i across c and 1.9 + 6.5i along c."]}, "run_times": {"this_property": ["r²SCAN single point with independent-particle optics (4 atoms, 800 k-points, 400-point k-mesh for the optics, 59 bands, k·p interpolation between the k-points): 43 s on 4 vCPUs (Intel Xeon)."]}}